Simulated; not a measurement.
{"formula": "MnPt2Zn2", "space_group": "Cmmm", "property": "magnetic moments under pressure", "method": {"name": "r²SCAN, from cells of slightly less and more volume with the shape and atoms relaxed, at 0 K", "program": "dft", "known_error": "In our tests of r²SCAN on three strongly magnetic metals, the net moment's fall with pressure was within 12% of the measured one in two of them, but three times too small in YFe₂, and in 29 crystals whose d ln m/d ln V was 1 or more, another meta-GGA found no magnetic order in half, and typically differed by a factor of two in the rest."}, "notes": ["The values leave out spin–orbit coupling.", "The remaining notes are on the crystal's structure and ground state.", "r²SCAN can give a metal moments that are too large, or that the real one lacks, and can choose the wrong order."], "caution": "Some of these results are doubtful; see the notes after them.", "values": {"log_moment_slope_with_log_volume": 0.39, "hydrostatic_bulk_modulus_GPa": 152}, "structure": {"cell": {"a": 3.85, "b": 13.502, "c": 2.773}, "sites": [["Mn", "2a", 0, 0, 0], ["Pt", "4j", 0, 0.3903, 0.5], ["Zn", "4i", 0, 0.1954, 0]], "relaxed_in": "r²SCAN", "starting_structure": "a calculated one from the Alexandria database"}, "ground_state": {"method": "r²SCAN", "program": "dft", "energy_above_hull_meV_per_atom": 77, "magnetic_order": "antiferromagnetic"}, "notes_on_the_results": {"notes": ["With 2% less and more volume (steps of 0.02 in ln V), and the shape and atoms relaxed, in the same magnetic order, the pressure changes by +3.25 and −2.83 GPa, which is a bulk modulus of 152 GPa. Each 1% of volume changes a by 0.00%, b by 0.67% and c by 0.33%.", "The integral of the spin density's size, which is 0.91 μB per atom, changes by −0.80% when squeezed and by +0.77% when stretched, so d ln m/d ln V is 0.39.", "Its elastic constants didn't settle whether the structure is mechanically stable, and these results are for it with its symmetry kept."]}, "run_times": {"this_property": ["r²SCAN relaxation in a fixed cell, 8 runs (10 atoms, 648 k-points, spin-polarised): from 28 s (2 steps) to 90 s (3 steps) on 16 vCPUs (Intel Xeon), summing to 5.9 min."]}}